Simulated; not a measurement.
{"formula": "CoSn2", "space_group": "Fm-3m", "property": "orbital make-up of the electronic states", "method": {"name": "r²SCAN, with Löwdin's projections of the states", "program": "our DFT code", "known_error": "In our tests on 61 crystals, our DFT code and VASP agreed within 0.05 eV on a centre and 1 point on a share nine times in ten, but another choice of orbitals often changes a share by 10 to 60% of itself, and typically moves a centre by 0.1 eV, or by 0.3 for an early metal's d and 0.7 for a metal's p."}, "notes": ["Our DFT code projects the states on free atoms' orbitals, made orthogonal by Löwdin's method, and our own script averages over energy, so counts and shares are approximate.", "A shell's centre is the mean energy of the middle 80% of its filled states, over all its element's atoms, and its marks are the means around their 10% and 90% points. Its count includes its share of the bonds, so a formally empty shell has one too.", "Energies are from the Fermi level, and states are counted down to −12 eV, or −17 for Sn 5s and Sn 5p. A shell may have gaps between its marks, so its centre is a mean and needn't be a level. Weight in a distant band can pull a mark far out, and the centre too.", "Densities of states are of both spins, and are converged to about 5%, except beside narrow peaks and in dips. Those at the Fermi level are averaged over about 0.1 eV, so beside a steep edge they take in its tail.", "The rest of the states lies in shells that aren't named, such as most elements' outer s, or in no orbital, as between the atoms. Most metals' empty p shells aren't projected on, so their neighbours' counts and shares take in part of that weight.", "These states are calculated without spin–orbit coupling, which would split Sn 5p.", "The remaining notes are on the crystal's structure and ground state.", "r²SCAN puts the magnetic metals Cr, Fe and Co too low in energy beside many of their compounds, so one that has been made can seem unstable, most of all where that element is among its competing phases. r²SCAN puts grey tin, the reference for Sn, about 0.1 eV per atom too far below white tin, the metal (against the real difference in Mehl et al., arXiv:2010.07168). So a metal's formation energy can be about 0.1 eV too high for each Sn atom, as our fit to measured intermetallics also finds, with a wide scatter. That changes its energy above the hull only where elemental Sn is a competing phase."], "values": {"filled_shells": {"Co 3d": {"electrons_per_atom": 8.1, "centre_eV": -1.29, "lower_mark_eV": -2.9, "upper_mark_eV": -0.5}, "Sn 5s": {"electrons_per_atom": 1.4, "centre_eV": -7.65, "lower_mark_eV": -10.5, "upper_mark_eV": -3.2}, "Sn 5p": {"electrons_per_atom": 2.6, "centre_eV": -3.68, "lower_mark_eV": -8.4, "upper_mark_eV": -0.8}}, "states_at_the_fermi_level_per_eV_per_atom": 0.56, "mean_states_per_eV_per_atom_in_ranges_from_the_fermi_level": {"−1.5 to 0 eV": 1.57, "−0.3 to 0 eV": 0.74, "0 to 0.3 eV": 0.39, "0 to 1.5 eV": 0.35}, "shares_at_the_fermi_level_percent": {"Co 3d": 51, "Sn 5p": 34, "Sn 5s": 9, "the rest": 6}, "states_at_the_fermi_level_per_eV_per_atom_of_its_element": {"Co 3d": 0.86, "Sn 5s": 0.076, "Sn 5p": 0.29}}, "structure": {"cell": {"a": 6.141}, "sites": [["Co", "4a", 0, 0, 0], ["Sn", "8c", 0.25, 0.25, 0.25]], "relaxed_in": "r²SCAN", "starting_structure": "a calculated one from the Alexandria database"}, "ground_state": {"method": "r²SCAN", "program": "our DFT code", "energy_above_hull_meV_per_atom": 58, "magnetic_order": "none"}, "notes_on_the_results": {"notes": ["Within 1.5 eV of the Fermi level the density of states, per eV and atom and averaged over about 0.1 eV, is highest (3.81) at −1.10 eV. It stays above half of that from −1.28 to −0.93 eV. Within 1.5 eV of the Fermi level it is lowest (0.22) at +0.55 eV."]}, "run_times": {"this_property": ["Our DFT code, r²SCAN single point with density of states (3 atoms, 10×10×10 k-mesh, 19×19×19 k-mesh for the density of states): 10 s on 4 vCPUs (AMD EPYC)."]}}